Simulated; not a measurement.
{"formula": "CrFe2", "space_group": "I4/mmm", "property": "orbital make-up of the electronic states", "method": {"name": "r²SCAN, with Löwdin's projections of the states", "program": "our DFT code", "known_error": "In our tests on 61 crystals, our DFT code and VASP agreed within 0.05 eV on a centre and 1 point on a share nine times in ten, but another choice of orbitals often changes a share by 10 to 60% of itself, and typically moves a centre by 0.1 eV, or by 0.3 for an early metal's d and 0.7 for a metal's p."}, "notes": ["Our DFT code projects the states on free atoms' orbitals, made orthogonal by Löwdin's method, and our own script averages over energy, so counts and shares are approximate.", "A shell's centre is the mean energy of the middle 80% of its filled states, over all its element's atoms, and its marks are the means around their 10% and 90% points. Its count includes its share of the bonds, so a formally empty shell has one too.", "Energies are from the Fermi level, and states are counted down to −12 eV, or −17 for Cr 3d. A shell may have gaps between its marks, so its centre is a mean and needn't be a level. Weight in a distant band can pull a mark far out, and the centre too.", "Densities of states are of both spins, and are converged to about 5%, except beside narrow peaks and in dips. Those at the Fermi level are averaged over about 0.1 eV, so beside a steep edge they take in its tail.", "The rest of the states lies in shells that aren't named, such as most elements' outer s, or in no orbital, as between the atoms. Most metals' empty p shells aren't projected on, so their neighbours' counts and shares take in part of that weight.", "The remaining notes are on the crystal's structure and ground state.", "r²SCAN puts the magnetic metals Cr, Fe and Co too low in energy beside many of their compounds, so one that has been made can seem unstable, most of all where that element is among its competing phases.", "r²SCAN can give a metal moments that are too large, or that the real one lacks, and can choose the wrong order."], "caution": "The crystal's structure or ground state is in some doubt; see the notes after the results.", "values": {"filled_shells": {"Cr 3d": {"electrons_per_atom": 5.2, "centre_eV": -2.43, "lower_mark_eV": -4.5, "upper_mark_eV": -0.5}, "Fe 3d": {"electrons_per_atom": 6.7, "centre_eV": -3.05, "lower_mark_eV": -4.9, "upper_mark_eV": -1.2}}, "states_at_the_fermi_level_per_eV_per_atom": 0.77, "mean_states_per_eV_per_atom_in_ranges_from_the_fermi_level": {"−1.5 to 0 eV": 0.85, "−0.3 to 0 eV": 0.75, "0 to 0.3 eV": 0.78, "0 to 1.5 eV": 1.25}, "shares_at_the_fermi_level_percent": {"Cr 3d": 50, "Fe 3d": 42, "the rest": 8}, "states_at_the_fermi_level_per_eV_per_atom_of_its_element": {"Cr 3d": 1.15, "Fe 3d": 0.49}}, "structure": {"cell": {"a": 2.887, "c": 8.466}, "sites": [["Cr", "2a", 0, 0, 0], ["Fe", "4e", 0, 0, 0.3333]], "relaxed_in": "r²SCAN", "starting_structure": "a calculated one from the Alexandria database"}, "ground_state": {"method": "r²SCAN", "program": "our DFT code", "energy_above_hull_meV_per_atom": 177, "magnetic_order": "ferrimagnetic", "kind_of_order_is_decided_in_this_method": false}, "notes_on_the_results": {"notes": ["Within 1.5 eV of the Fermi level the density of states, per eV and atom and averaged over about 0.1 eV, is highest (2.24) at the upper end of that range. Within 1.5 eV of the Fermi level it is lowest (0.59) at −0.50 eV.", "The remaining notes are on the crystal's structure and ground state.", "The magnetic order is undecided, since the lowest states are too close to rank with confidence."]}, "run_times": {"this_property": ["Our DFT code, r²SCAN single point with density of states (3 atoms, 13×13×13 k-mesh, 24×24×24 k-mesh for the density of states, spin-polarised): 15 s on 16 vCPUs (Intel Xeon)."]}}